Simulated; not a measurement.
{"formula": "TaNb14Mo", "space_group": "P4/mmm", "property": "plasma frequency and Fermi velocity", "method": {"name": "r²SCAN", "program": "The DFT code and BoltzTraP2 26.3.1", "known_error": "In our tests on 28 metals, its plasma frequencies missed the measured ones by 13% in the median and were mostly too high, most of all in the magnets Fe and FeSn, at 1.7 and 2.6 times the measured."}, "notes": ["BoltzTraP2 interpolated the bands from 3150 irreducible k-points. The sums over the Fermi surface are at 300 K, without spin–orbit coupling. The plasma frequency is Drude's, unscreened. All electrons are taken to have one mean free path λ, which isn't calculated. Correlations that make electrons heavier are left out."], "structure": {"cell": {"a": 6.588, "c": 6.582}, "sites": [["Ta", "1a", 0, 0, 0], ["Nb", "1b", 0, 0, 0.5], ["Nb", "1d", 0.5, 0.5, 0.5], ["Nb", "2e", 0, 0.5, 0.5], ["Nb", "2f", 0, 0.5, 0], ["Nb", "8r", 0.253, 0.253, 0.2474], ["Mo", "1c", 0.5, 0.5, 0]], "relaxed_in": "r²SCAN", "starting_structure": "a calculated one from the Alexandria database"}, "values": {"plasma_frequency_eV": 7.58, "rms_fermi_velocity_1e5_m_per_s": 5.45, "resistivity_times_mean_free_path_1e-16_ohm_m2": 5.07, "lowest_plasma_frequency_eV": 7.54, "highest_plasma_frequency_eV": 7.59, "resistivity_times_mean_free_path_along_best_axis_1e-16_ohm_m2": 5.05, "resistivity_times_mean_free_path_along_worst_axis_1e-16_ohm_m2": 5.1}, "ground_state": {"method": "r²SCAN", "program": "dft", "energy_above_hull_meV_per_atom": 12, "magnetic_order": "none"}, "notes_on_the_results": {"notes": ["The plasma frequency is 7.59 eV in the ab plane and 7.54 along c, with a root mean square of 7.58. On their own k-mesh, these sums have 1.32 states per eV and atom at the Fermi level.", "The resistivity times λ is 5.05 × 10⁻¹⁶ Ω m² in the ab plane and 5.10 along c, with a harmonic mean of 5.07."]}, "run_times": {"this_property": ["r²SCAN single point with band energies, 15 runs (16 atoms, 150 k-points): from 11 s (bands at 36 k-points) to 46 s (bands at 788 k-points) on 16 vCPUs (AMD EPYC), summing to 7.6 min.", "BoltzTraP2, band interpolation and Boltzmann transport, 6 runs (16 atoms, 18 bands): from 7 s (36 irreducible k-points) to 1.7 min (3,150 irreducible k-points) on 4 vCPUs (AMD EPYC), summing to 2.6 min.", "Together these used 2.2 vCPU-hours."]}}